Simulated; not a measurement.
{"formula": "NaTaS3", "space_group": "C2/c", "property": "effective masses", "method": {"name": "r²SCAN without spin–orbit coupling or phonons, as the bare bands' conductivity masses, averaged over each edge's carriers at 300 K", "program": "The DFT code and BoltzTraP2 26.3.1", "known_error": "In our tests against HSE06 with spin–orbit coupling, r²SCAN's mean masses were 8% off for the electrons of 12 semiconductors and 13% off for the holes of nine, which were mostly too light."}, "notes": ["A carrier's mass is the harmonic mean over directions.", "The distance to the next band is the least at one k-point, among the states within 0.1 eV of the edge.", "Spin–orbit coupling on its heavy atoms can change the masses markedly.", "Coordinates of k are in the reciprocal axes of the conventional cell.", "The remaining notes are on the crystal's structure and ground state.", "The gap in r²SCAN is typically 20 to 30% too narrow, by our tests."], "caution": "Some of these results are doubtful; see the notes after them.", "structure": {"cell": {"a": 13.45, "b": 10.802, "c": 6.343, "beta": 99}, "sites": [["Na", "4e", 0, 0.1126, 0.25], ["Na", "4e", 0, 0.7255, 0.25], ["Ta", "8f", 0.2446, 0.0787, 0.0294], ["S", "8f", 0.1372, 0.0712, 0.6468], ["S", "8f", 0.1476, 0.2552, 0.1041], ["S", "8f", 0.1481, 0.4351, 0.6442]], "relaxed_in": "r²SCAN", "starting_structure": "a calculated one from the Alexandria database"}, "values": {"electron_mass_mₑ": 2.3, "electron_masses_by_direction_mₑ": {"along c": 1.4, "along b": 2.6, "normal to the bc plane": 5.0}, "electron_density_of_states_mass_mₑ": 5.5, "effective_density_of_conduction_states_at_300_K_per_cm3": 3.2e+20, "conduction_bottom_at": "zone-boundary point k = (0.5, 0.5, −0.5)", "distance_to_the_next_conduction_band_eV": 0.0, "hole_mass_mₑ": 1.2, "hole_masses_by_direction_mₑ": {"along b": 0.62, "along c": 1.1, "normal to the bc plane": 21}, "hole_density_of_states_mass_mₑ": 4.8, "effective_density_of_valence_states_at_300_K_per_cm3": 2.6e+20, "valence_top_at": "zone-boundary point k = (0.5, 0.5, −0.5)", "distance_to_the_next_valence_band_eV": 0.0}, "ground_state": {"method": "r²SCAN", "program": "dft", "energy_above_hull_meV_per_atom": 21, "magnetic_order": "none"}, "notes_on_the_results": {"notes": ["With spin–orbit coupling the valence top is at Γ, so the holes' masses may differ from these.", "The remaining notes are on the crystal's structure and ground state.", "The crystal lies 21 meV per atom above another structure of this formula, one from our own calculations in space group R-3."]}, "run_times": {"this_property": ["r²SCAN single point with band energies, 6 runs (20 atoms, 30 k-points): from 11 s (bands at 39 k-points) to 54 s (bands at 256 k-points) on 16 vCPUs (Intel Xeon), summing to 3.5 min.", "r²SCAN single point with band energies (20 atoms, 30 k-points, bands at 1 k-point): 19 s on 4 vCPUs (Intel Xeon).", "BoltzTraP2, band interpolation and Boltzmann transport (20 atoms, 10 bands, 792 irreducible k-points): 21 s on 4 vCPUs (AMD EPYC).", "Together these used 59 vCPU-minutes."]}}